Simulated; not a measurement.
{"formula": "Ca3RhZn", "space_group": "Pmmn", "property": "plasma frequency and Fermi velocity", "method": {"name": "r²SCAN", "program": "Our DFT code and BoltzTraP2 26.3.1", "known_error": "In our tests on 28 metals, its plasma frequencies missed the measured ones by 13% in the median and were mostly too high, most of all in the magnets Fe and FeSn, at 1.7 and 2.6 times the measured."}, "notes": ["BoltzTraP2 interpolated the bands from 2330 irreducible k-points. The sums over the Fermi surface are at 300 K, without spin–orbit coupling. The plasma frequency is Drude's, unscreened. All electrons are taken to have one mean free path λ, which isn't calculated. Correlations that make electrons heavier are left out."], "values": {"plasma_frequency_eV": 3.75, "rms_fermi_velocity_1e5_m_per_s": 5.31, "resistivity_times_mean_free_path_1e-16_ohm_m2": 19.7, "lowest_plasma_frequency_eV": 2.8, "highest_plasma_frequency_eV": 4.57, "resistivity_times_mean_free_path_along_best_axis_1e-16_ohm_m2": 14.3, "resistivity_times_mean_free_path_along_worst_axis_1e-16_ohm_m2": 31.9}, "structure": {"origin_choice": 2, "cell": {"a": 4.34, "b": 9.223, "c": 6.618}, "sites": [["Ca", "2a", 0.25, 0.25, 0.2382], ["Ca", "4e", 0.25, 0.0543, 0.7788], ["Rh", "2b", 0.25, 0.75, 0.0545], ["Zn", "2b", 0.25, 0.75, 0.4264]], "relaxed_in": "r²SCAN", "starting_structure": "a calculated one from the Alexandria database"}, "ground_state": {"method": "r²SCAN", "program": "our DFT code", "energy_above_hull_meV_per_atom": 36, "magnetic_order": "none"}, "repeats": [{"of": "a sum over the Fermi surface", "report": ["Fermi surface at 300 K, on the structure that our DFT code relaxed, by BoltzTraP2 on VASP's bands in r²SCAN without spin–orbit coupling.", "The plasma frequency is 4.57 eV along c, 3.67 along a and 2.79 along b, with a root mean square of 3.75. The root-mean-square velocity is 5.31 × 10⁵ m/s. On its own k-mesh and at 300 K, this sum has 0.50 states per eV and atom at the Fermi level.", "With one mean free path for all electrons, the resistivity times that path is 14.3 × 10⁻¹⁶ Ω m² along c, 19.5 along a and 32.0 along b, with a harmonic mean of 19.7.", "Each run chooses its own uniform k-mesh, which here has 15,960 points, so part of any difference from another run may be the mesh's."], "run_times": {"this_calculation": ["BoltzTraP2, band interpolation and Boltzmann transport, 5 runs (10 atoms): from 3 s (7 bands, 65 irreducible k-points) to 28 s (8 bands, 2,330 irreducible k-points) on 4 vCPUs (Intel Xeon), summing to 46 s."]}}], "notes_on_the_results": {"notes": ["The plasma frequency is 4.57 eV along c, 3.67 along a and 2.80 along b, with a root mean square of 3.75. On their own k-mesh, these sums have 0.50 states per eV and atom at the Fermi level.", "The resistivity times λ is 14.3 × 10⁻¹⁶ Ω m² along c, 19.4 along a and 31.9 along b, with a harmonic mean of 19.7."]}, "run_times": {"this_property": ["Our DFT code, r²SCAN single point with band energies, 10 runs (10 atoms, 168 k-points): from 10 s (bands at 320 k-points) to 42 s (bands at 1,165 k-points) on 16 vCPUs, summing to 3.8 min.", "BoltzTraP2, band interpolation and Boltzmann transport, 5 runs (10 atoms): from 3 s (7 bands, 65 irreducible k-points) to 26 s (8 bands, 2,330 irreducible k-points) on 4 vCPUs (Intel Xeon), summing to 43 s.", "Together these used 64 vCPU-minutes."]}}